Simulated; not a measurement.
{"formula": "Tl2TeBr6", "space_group": "P4/mnc", "property": "the gap and the moments in a hybrid functional", "method": {"name": "a hybrid functional, starting from the crystal as relaxed in r²SCAN+rVV10", "program": "dft", "settings": {"hybrid": "r2SCANh"}, "run_in": "r²SCANh", "as_run": ["The DFT code calculated the crystal as relaxed in r²SCAN+rVV10, with no atom moved, in r²SCANh, which has 10% exact exchange at every range, with the rest of exchange and correlation from r²SCAN."], "in_general": "Bands and any moments are made self-consistent in the hybrid from the ground state's magnetic order, with atoms held and without spin–orbit coupling. The less a crystal screens, the more exact exchange it needs. In our tests against 125 nonmagnetic solids' measured gaps, HSE06 was mostly nearer where PBE0 gave under 5 eV, which averaged 0.5 too wide. PBE0 was nearer above. Beyond 6.5 eV both fell short. The DFT code gives the levels and the moments, and our own scripts find the band edges among them.", "caveats": ["Spin–orbit coupling, which is left out, may narrow this gap. In our tests on 202 insulators with thallium, pooled over methods from PBE and r²SCAN to hybrids and G₀W₀, it took 0.15 eV off the gap in the median, and up to 1.0."]}, "notes": ["The DFT code calculated the crystal as relaxed in r²SCAN+rVV10, with no atom moved, in r²SCANh, which has 10% exact exchange at every range, with the rest of exchange and correlation from r²SCAN."], "values": {"band_gap_by_r²SCANh_in_eV": 2.69}, "structure": {"cell": {"a": 7.28, "c": 10.987}, "sites": [["Tl", "4d", 0, 0.5, 0.25], ["Te", "2a", 0, 0, 0], ["Br", "4e", 0, 0, 0.2476], ["Br", "8h", 0.2052, 0.3097, 0]], "relaxed_in": "r²SCAN+rVV10", "starting_structure": "a measured one from the Crystallography Open Database"}, "notes_on_the_results": {"notes": ["Band gap (r²SCANh): 2.69 eV, indirect, from M to R. The least direct gap is 2.90 eV, at R. Spin–orbit coupling, which is left out, may narrow this gap. In our tests on 202 insulators with thallium, pooled over methods from PBE and r²SCAN to hybrids and G₀W₀, it took 0.15 eV off the gap in the median, and up to 1.0. r²SCAN+rVV10's own gap is 2.21 eV, and its least direct gap is 2.41 eV."]}, "run_times": {"this_calculation": ["r²SCANh single point with band energies (18 atoms, 32 k-points, bands at 1 k-point): 23 s on 32 vCPUs (AMD EPYC)."]}}